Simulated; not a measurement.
{"formula": "Y5TeSe4", "space_group": "C2/m", "property": "plasma frequency and Fermi velocity", "method": {"name": "r²SCAN+rVV10", "program": "The DFT code and BoltzTraP2 26.3.1", "known_error": "In our tests on 28 metals, its plasma frequencies missed the measured ones by 13% in the median and were mostly too high, most of all in the magnets Fe and FeSn, at 1.7 and 2.6 times the measured."}, "notes": ["BoltzTraP2 interpolated the bands from 1667 irreducible k-points. The sums over the Fermi surface are at 300 K, without spin–orbit coupling. The plasma frequency is Drude's, unscreened. All electrons are taken to have one mean free path λ, which isn't calculated. Correlations that make electrons heavier are left out."], "values": {"plasma_frequency_eV": 4.37, "rms_fermi_velocity_1e5_m_per_s": 6.04, "resistivity_times_mean_free_path_1e-16_ohm_m2": 16.6, "lowest_plasma_frequency_eV": 3.75, "highest_plasma_frequency_eV": 4.67, "resistivity_times_mean_free_path_along_best_axis_1e-16_ohm_m2": 14.9, "resistivity_times_mean_free_path_along_worst_axis_1e-16_ohm_m2": 21.0}, "structure": {"cell": {"a": 13.646, "b": 4.109, "c": 10.114, "beta": 119.61}, "sites": [["Y", "2a", 0, 0, 0], ["Y", "4i", 0.2093, 0, 0.8148], ["Y", "4i", 0.3877, 0, 0.6077], ["Te", "2c", 0, 0, 0.5], ["Se", "4i", 0.2041, 0, 0.2942], ["Se", "4i", 0.4055, 0, 0.1066]], "relaxed_in": "r²SCAN+rVV10", "starting_structure": "a calculated one from the Alexandria database"}, "ground_state": {"method": "r²SCAN+rVV10", "program": "dft", "energy_above_hull_meV_per_atom": 33, "magnetic_order": "none"}, "notes_on_the_results": {"notes": ["The plasma frequency is 4.67 eV at 20° from [101], 4.63 along b and 3.75 along [10−1], with a root mean square of 4.37. On their own k-mesh, these sums have 0.49 states per eV and atom at the Fermi level.", "The resistivity times λ is 14.9 × 10⁻¹⁶ Ω m² at 16° from [101], 15.1 along b and 21.0 at 3° from [10−1], with a harmonic mean of 16.6."]}, "run_times": {"this_property": ["r²SCAN+rVV10 single point with band energies, 7 runs (10 atoms, 200 k-points): from 12 s (bands at 88 k-points) to 62 s (bands at 1,667 k-points) on 16 vCPUs (AMD EPYC), summing to 3.5 min.", "BoltzTraP2, band interpolation and Boltzmann transport, 4 runs (10 atoms): from 5 s (5 bands, 88 irreducible k-points) to 14 s (6 bands, 1,667 irreducible k-points) on 4 vCPUs (Intel Xeon), summing to 32 s.", "Together these used 59 vCPU-minutes."]}}